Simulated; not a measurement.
{"formula": "Ti5VMn4", "space_group": "P4/mmm", "property": "magnetic ground state among collinear orders", "method": {"name": "r²SCAN", "program": "dft", "known_error": "On metals of V to Ni other than oxides and halides in our tests, it told rightly whether a magnet has a net moment or is an antiferromagnet in 82 of 96, made strong magnets' net moments 14% too large on average, and gave moments to 13 of 22 that have no magnetic order. Its competing phases and elements may have used any of our builds. Put on one zero, their energies agreed within 0.13 meV per atom in nine of ten, but about one magnetic run in fifty ended in another state."}, "notes": ["The moments are spins alone, and a site's is that within a sphere whose radius is about 0.4 of its atom's shortest bond.", "A label such as Ti1 counts that element's sites, in the structure's order.", "Moments that are too large can reverse the polarisation's sign, as they do in iron.", "In our tests r²SCAN made most magnetic metals' net moments too large, a few by over half. A weak moment can be several times too large, and even a large one may not be real."], "caution": "Some of these results are doubtful; see the notes after them.", "values": {"magnetic_order": "ferrimagnetic", "kind_of_order_is_decided_in_this_method": true, "net_moment_μB_per_formula_unit": 2.12, "magnetisation_T": 0.17, "site_moments_μB": {"Ti1": -0.96, "Ti2": -0.99, "Ti3": -0.78, "V": -1.73, "Mn1": 2.48, "Mn2": 2.8}, "spin_polarisation_at_fermi_level_percent": -42, "list_of_orders": [{"order": "the ground state's order (spins opposed in all of the Mn1–Ti2 pairs at 2.65 Å, all of the Mn1–Ti1 pairs at 2.67 Å, none of the Mn1–Mn2 pairs at 2.98 Å and all of the Mn2–V pairs at 3.14 Å)", "energy_meV_per_magnetic_atom": 0}, {"order": "spins opposed in all of the Mn1–Ti2 pairs at 2.65 Å, all of the Mn1–Ti1 pairs at 2.67 Å, none of the Mn1–Mn2 pairs at 2.98 Å and none of the Mn2–V pairs at 3.14 Å", "energy_meV_per_magnetic_atom": 22}, {"order": "spins opposed in all of the Mn1–Ti2 pairs at 2.65 Å, none of the Mn1–Mn2 pairs at 2.98 Å and all of the Mn2–V pairs at 3.14 Å (1.0 μB on only 2/3 of the Ti)", "energy_meV_per_magnetic_atom": 39}]}, "structure": {"cell": {"a": 3.112, "c": 15.252}, "sites": [["Ti", "1a", 0, 0, 0], ["Ti", "2g", 0, 0, 0.1951], ["Ti", "2g", 0, 0, 0.3948], ["V", "1d", 0.5, 0.5, 0.5], ["Mn", "2h", 0.5, 0.5, 0.0988], ["Mn", "2h", 0.5, 0.5, 0.2944]], "relaxed_in": "r²SCAN", "starting_structure": "a calculated one from the Alexandria database"}, "ground_state": {"method": "r²SCAN", "program": "dft", "energy_above_hull_meV_per_atom": 48}, "notes_on_the_results": {"notes": ["By their coarse meshes of k-points, the list's energies can be several meV off.", "The polarisation is averaged over about 0.1 eV, and is negative since it favours the minority spin.", "Spins are parallel out to 3.11 Å, and opposed in all of the Mn2–V pairs at 3.14 Å and in none of the Mn1–Mn2 pairs at 4.31 Å.", "This is the lowest state found from 62 collinear starts. The list's distances and energies, per V or Mn atom, are from rougher runs with fewer k-points, on the structure relaxed from parallel spins. Some spins of a parallel start turned over by themselves, so there is no relaxed parallel state to compare with. The list leaves out further states, from +48 up."]}}